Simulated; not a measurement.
{"series": "Reduction of V(V) with 1 × L, at a net charge of +1, to V(IV), with no proton", "what_changes": "the ligand L", "about": "These values are gathered from the members' own records, and the series may have further members that aren't given here. A pair of members is compared in the methods that have both. The methods disagree on it if two put it in opposite orders, each by more than any stated margin, and it's otherwise too close to tell if one is within that margin. Signs are counted likewise. A percentage is null where the mean size is within the margin. Agreement between methods doesn't show that they're right.", "quantities": [{"quantity": "standard potential against the hydrogen electrode, in V, with 12 outer waters", "methods_and_checks": ["Single points in def2-TZVPD and SMD water, with any CCSD(T) in a local approximation (DLPNO) and near its basis limit, on B3LYP-D4's structures and vibrations of the lowest forms that a learned potential proposed, at 25 °C. Any CCSD(T) has ωB97M-V's outer waters. All methods share their arrangements, which scatter by about 6 kJ/mol a solute, so small differences between members may be chance. Against 76 potentials that were measured, or follow from measured constants, ωB97M-V's values with 12 outer waters were 0.20 V off on average (34% of their mean size), with a mean error of +0.12. The other methods' average misses were: PBE0-D3(BJ) 0.19, r²SCAN-D4 0.31, CCSD(T) 0.08 (on 12). Between like-charged cases that differ only in the ion or the ligand, the 104 changes were off by 35% of their measured mean size, and 96% of the 83 of 0.2 V or more had the right sign. Within one oxidation state, the 46 changes were off by 14% of their measured mean size, and 100% of the 35 of 0.2 V or more had the right sign. The check of ωB97M-V, whose marks were 0.3 V, 50% and 85%, was passed."], "members": [{"member": "chloride", "note": "[VOCl(OH)(H₂O)₃]⁺ + e⁻ ⇌ [VOCl(OH)(H₂O)₂] + H₂O.", "ωB97M-V": 1.41, "PBE0-D3(BJ)": 1.42, "r²SCAN-D4": 0.76}, {"member": "fluoride", "note": "[VOF(OH)(H₂O)₃]⁺ + e⁻ ⇌ [VOF(OH)(H₂O)₃]. Its record lists a doubt.", "ωB97M-V": 1.15, "PBE0-D3(BJ)": 0.99, "r²SCAN-D4": 0.42}], "agreement": {"margin": 0.05, "all methods": {"on_each_member's_sign": {"agree": 2, "disagree": 0}, "on_each_pair's_order": {"agree": 1, "disagree": 0}}, "PBE0-D3(BJ) against ωB97M-V": {"on_each_member's_sign": {"agree": 2, "disagree": 0}, "on_each_pair's_order": {"agree": 1, "disagree": 0}, "mean_difference": -0.075, "mean_absolute_difference_as_percent_of_the_mean_size": 6.6, "mean_absolute_difference_in_changes_between_members_as_percent_of_their_mean_size": 65.4}, "r²SCAN-D4 against ωB97M-V": {"on_each_member's_sign": {"agree": 2, "disagree": 0}, "on_each_pair's_order": {"agree": 1, "disagree": 0}, "mean_difference": -0.69, "mean_absolute_difference_as_percent_of_the_mean_size": 53.9, "mean_absolute_difference_in_changes_between_members_as_percent_of_their_mean_size": 30.8}}}, {"quantity": "standard potential against the hydrogen electrode, in V, with no outer waters", "methods_and_checks": ["Single points in def2-TZVPD and SMD water, with any CCSD(T) in a local approximation (DLPNO) and near its basis limit, on B3LYP-D4's structures and vibrations of the lowest forms that a learned potential proposed, at 25 °C. Each species' form was chosen by ωB97M-V, allowing for outer waters, and so needn't be its lowest without them, or in another method. Against 76 potentials that were measured, or follow from measured constants, ωB97M-V's values with no outer waters were 0.47 V off on average (83% of their mean size), with a mean error of +0.43. The other methods' average misses were: PBE0-D3(BJ) 0.36, r²SCAN-D4 0.27, LC-ωPBE-D3(BJ) 0.44, CCSD(T) 0.29 (on 12). Between like-charged cases that differ only in the ion or the ligand, the 104 changes were off by 29% of their measured mean size, and 99% of the 83 of 0.2 V or more had the right sign. Within one oxidation state, the 46 changes were off by 18% of their measured mean size, and 100% of the 35 of 0.2 V or more had the right sign. The check of ωB97M-V, whose marks were 0.3 V, 50% and 85%, was missed."], "members": [{"member": "chloride", "note": "[VOCl(OH)(H₂O)₃]⁺ + e⁻ ⇌ [VOCl(OH)(H₂O)₂] + H₂O.", "ωB97M-V": 1.66, "PBE0-D3(BJ)": 1.39, "r²SCAN-D4": 0.83, "LC-ωPBE-D3(BJ)": 1.54}, {"member": "fluoride", "note": "[VOF(OH)(H₂O)₃]⁺ + e⁻ ⇌ [VOF(OH)(H₂O)₃]. Its record lists a doubt.", "ωB97M-V": 1.29, "PBE0-D3(BJ)": 0.98, "r²SCAN-D4": 0.44, "LC-ωPBE-D3(BJ)": 1.11}], "agreement": {"margin": 0.05, "all methods": {"on_each_member's_sign": {"agree": 2, "disagree": 0}, "on_each_pair's_order": {"agree": 1, "disagree": 0}}, "PBE0-D3(BJ) against ωB97M-V": {"on_each_member's_sign": {"agree": 2, "disagree": 0}, "on_each_pair's_order": {"agree": 1, "disagree": 0}, "mean_difference": -0.29, "mean_absolute_difference_as_percent_of_the_mean_size": 19.7, "mean_absolute_difference_in_changes_between_members_as_percent_of_their_mean_size": 10.8}, "r²SCAN-D4 against ωB97M-V": {"on_each_member's_sign": {"agree": 2, "disagree": 0}, "on_each_pair's_order": {"agree": 1, "disagree": 0}, "mean_difference": -0.84, "mean_absolute_difference_as_percent_of_the_mean_size": 56.9, "mean_absolute_difference_in_changes_between_members_as_percent_of_their_mean_size": 5.4}, "LC-ωPBE-D3(BJ) against ωB97M-V": {"on_each_member's_sign": {"agree": 2, "disagree": 0}, "on_each_pair's_order": {"agree": 1, "disagree": 0}, "mean_difference": -0.15, "mean_absolute_difference_as_percent_of_the_mean_size": 10.2, "mean_absolute_difference_in_changes_between_members_as_percent_of_their_mean_size": 16.2}}}]}